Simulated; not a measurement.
{"formula": "La11Co4Ge6", "space_group": "C2/m", "property": "Bader charges", "method": {"name": "r²SCAN, with Bader's analysis of the density", "program": "our DFT code", "known_error": "In our tests on over 100 crystals, our DFT code's and VASP's mean charges of an element differed by 0.01 e in the median, and by about 0.3 e at most, in perchlorates, where our DFT code's match a calculation with all the electrons."}, "notes": ["Sites are numbered by element in the order of the structure's list, and are given only where an element's atoms differ by 0.05 e or more.", "A Bader charge is not an oxidation state: in a salt it's usually smaller, and in an alloy it also counts how the atoms share the space.", "Our own script averages the atoms' charges, and gives any maximum of the density on a bond between two like atoms of a non-metal or metalloid to those atoms.", "Electrons between the atoms, as in an electride, count as an atom's unless the density has a maximum there.", "The remaining notes are on the crystal's structure and ground state.", "r²SCAN puts the magnetic metals Cr, Fe and Co too low in energy beside many of their compounds, so one that has been made can seem unstable, most of all where that element is among its competing phases.", "r²SCAN can give a metal moments that are too large, or that the real one lacks, and can choose the wrong order."], "caution": "The crystal's structure or ground state is in some doubt; see the notes after the results.", "values": {"mean_charges_e": {"La": 1.24, "Co": -0.79, "Ge": -1.74}, "charges_of_unlike_sites_e": {"La1": 0.99, "La2": 1.31, "La3": 1.27, "La4": 1.36, "La5": 1.17, "La6": 1.2, "Ge1": -1.76, "Ge2": -1.53, "Ge3": -1.93}, "mean_basin_volumes_Å3": {"La": 25.7, "Co": 19.2, "Ge": 33.1}}, "structure": {"cell": {"a": 18.733, "b": 4.357, "c": 14.213, "beta": 105.57}, "sites": [["La", "2a", 0, 0, 0], ["La", "4i", 0.093, 0, 0.2883], ["La", "4i", 0.1415, 0, 0.8498], ["La", "4i", 0.215, 0, 0.6005], ["La", "4i", 0.3415, 0, 0.8979], ["La", "4i", 0.4522, 0, 0.3755], ["Co", "4i", 0.0546, 0, 0.4784], ["Co", "4i", 0.2431, 0, 0.0345], ["Ge", "4i", 0.261, 0, 0.2306], ["Ge", "4i", 0.3712, 0, 0.5466], ["Ge", "4i", 0.4873, 0, 0.1519]], "relaxed_in": "r²SCAN", "starting_structure": "a guess, made by putting other elements into another crystal's structure, and relaxing or resizing it with learned potentials"}, "ground_state": {"method": "r²SCAN", "program": "our DFT code", "energy_above_hull_meV_per_atom": 34, "magnetic_order": "ferrimagnetic", "kind_of_order_is_decided_in_this_method": false}, "notes_on_the_results": {"notes": ["The remaining notes are on the crystal's structure and ground state.", "The magnetic order is undecided, since the lowest states are too close to rank with confidence."]}, "run_times": {"this_property": ["Our DFT code, r²SCAN single point with Bader charges (21 atoms, 192 k-points, spin-polarised): 3.9 min on 16 vCPUs (AMD EPYC)."]}}